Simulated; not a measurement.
{"formula": "Nb2VSe6", "space_group": "P-1", "property": "magnetic moments under pressure", "method": {"name": "r²SCAN+rVV10, from cells of slightly less and more volume with the shape and atoms relaxed, at 0 K", "program": "dft", "known_error": "In our tests of r²SCAN on three strongly magnetic metals, the net moment's fall with pressure was within 12% of the measured one in two of them, but three times too small in YFe₂, and in 29 crystals whose d ln m/d ln V was 1 or more, another meta-GGA found no magnetic order in half, and typically differed by a factor of two in the rest."}, "notes": ["Its molecules, chains or layers are only weakly bound to one another, so the modulus, and any slope per GPa, is rough.", "The remaining notes are on the crystal's structure and ground state.", "Without a U, r²SCAN+rVV10 can turn an insulating sulfide or selenide with moments into a metal, as r²SCAN did GaV₄S₈ in our tests, though most such metals had no gap in HSE06 either.", "r²SCAN+rVV10 can give a metal moments that are too large, or that the real one lacks, and can choose the wrong order."], "caution": "The crystal's structure or ground state is in some doubt; see the notes after the results.", "structure": {"cell": {"a": 3.514, "b": 7.555, "c": 8.337, "alpha": 71.64, "beta": 78.08, "gamma": 89.8}, "sites": [["Nb", "2i", 0.3848, 0.685, 0.3005], ["V", "1a", 0, 0, 0], ["Se", "2i", 0.1598, 0.0766, 0.6713], ["Se", "2i", 0.1678, 0.5801, 0.6579], ["Se", "2i", 0.4892, 0.2459, 0.014]], "relaxed_in": "r²SCAN+rVV10", "starting_structure": "a calculated one from the Alexandria database"}, "values": {"log_moment_slope_with_log_volume": 1.03, "hydrostatic_bulk_modulus_GPa": 27.9}, "ground_state": {"method": "r²SCAN+rVV10", "program": "dft", "energy_above_hull_meV_per_atom": 32, "magnetic_order": "antiferromagnetic"}, "notes_on_the_results": {"notes": ["With 2% less and more volume (steps of 0.02 in ln V), and the shape and atoms relaxed, in the same magnetic order, the pressure changes by +0.60 and −0.52 GPa, which is a bulk modulus of 27.9 GPa. Each 1% of volume changes a by 0.20%, b by 0.49% and c by 0.41%, and the angles too.", "The integral of the spin density's size, which is 0.31 μB per atom, changes by −2.39% when squeezed and by +1.73% when stretched, so d ln m/d ln V is 1.03.", "The remaining notes are on the crystal's structure and ground state.", "The crystal's relaxation began in space group C2/m with 9 atoms in the primitive cell, and didn't keep that symmetry.", "Against the structure on which the magnetic orders were first compared, the lowest one's relaxation strains the crystal by up to 1.8% and shifts atoms by up to 0.18 Å."]}, "run_times": {"this_property": ["r²SCAN+rVV10 relaxation in a fixed cell, 11 runs (18 atoms, 240 k-points, spin-polarised): from 95 s (3 steps) to 3.4 min (6 steps) on 16 vCPUs (AMD EPYC), summing to 29 min."]}}